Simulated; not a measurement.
{"subject": "A step of wet etching: the Si–Si bond of SiH₂(OH)–SiH₃, attacked in water by water, with 3 further water molecules", "context": "The cluster is a free molecule that stands for one site of silicon, with no lattice to hold it. The etchant is met in rinses and every aqueous bath. Clusters and etchants are crossed systematically, so this needn't be a workable etch, and one step's rate isn't a film's etch rate.", "cluster_smiles": "O[SiH2:1][SiH3:2]", "etchant_smiles": "[OH2:3]", "numbered_atoms": "1 is the centre, 2 leaves it, and 3 or an atom like it attacks. Protons on N, O, S and halogens are free to move, so the names are of the starting forms.", "total_charge": 0, "method": {"search": "A learned potential (OrbMol-v2), with a correction for the solvent that we fitted to DFT, searched at random for the complexes, intermediates and saddles, with protons passing directly or by way of the other molecules. It kept only paths on which the named etchant breaks the named bond, though a water may bind the centre too, and which leave the cluster's other bonds whole. So an attack by another of the molecules, on another bond or on a capping group may be faster. Most of that search ran on a quicker network that we taught to copy the potential, which then refined the lowest. All structures are closed shells, so no path by way of radicals, or of the solid's own electrons and holes, was searched.", "structures_and_vibrations": "B3LYP-D4 in PySCF, in a C-PCM continuum of water with SMD's radii (but at least 2 Å for metals), then converged the lowest candidates, followed each saddle downhill to both its ends by relaxations in short steps, and gave the vibrations, by differences of its forces. Its basis is def2-SVP on H to F, and def2-TZVP on heavier atoms without the main groups' f functions, with diffuse functions on N, chalcogens and halogens. Every structure, vibration and energy here is from DFT or beyond. ", "energies": "Final energies are single points by PySCF, in the def2-TZVPD basis with density fitting, in SMD's continuum of water at 25 °C, with SMD18's radii for Br and I and at least 2 Å for each metal. Elements past Kr have def2's scalar-relativistic core potentials, and there is no other relativity, no spin–orbit coupling and no counterpoise correction. The second continuum is C-PCM, with 1.2 times the van der Waals radii (1.32 Å for H, and at least 2.4 Å for metals) and no surface tensions. The values in a vacuum are on the same structures. There most ions with two or more negative charges don't bind their last electrons, which only the basis holds in. CCSD(T) is a composite estimate of its basis limit in a vacuum, with ωB97M-V's solvation energy added: Hartree–Fock in quadruple zeta, MP2's correlation extrapolated from triple and quadruple zeta (both by PySCF), and Psi4's DLPNO-CCSD(T) less its local MP2 in triple zeta, with its normal cut-offs, but for a tight one on pairs and looser ones on triples. The bases are jun-cc-pV(n+d)Z for H, B to F and Al to Cl, cc-pwCVnZ for the d block, and aug-cc-pwCVnZ less its highest diffuse shell for the heavier p block, with core potentials from Cu on. The d block's outer cores and the heavier p block's d shells are correlated, and other cores are frozen. On 14 small reactions of ours, the local approximation was 0.014 eV (0.6% of their mean size) from canonical CCSD(T) on average, and at most 0.04 eV (3%), and bound every complex a little too weakly.", "charges_and_bond_orders": "Charges, Wiberg's bond orders (both in intrinsic atomic orbitals) and frontier levels are ωB97M-V's in SMD. Atoms are numbered by their lines in that point's own structure, and angles are in degrees.", "free_energies": "A free energy adds to each method's energy the zero-point and thermal terms of a rigid rotor and harmonic oscillator, with Grimme's free-rotor entropy for soft modes, at 1 mol/L. Each state is the lowest arrangement that was found for it, with no symmetry number or entropy of conformers, so values are for one bond. Changes of conformer and of hydrogen bonds, the moves of protons away from an intermediate's centre or within the reactants' and products' complexes, and a metal's uptake of water are all taken to be fast.", "barriers_and_rates": "The barrier is the largest rise in free energy along the path, from the separate reactants, their complex, or any intermediate that is reached before that rise's top. B3LYP-D4, with estimated thermal terms, judges which minima off the path are so reached. But where such a minimum seemed deep enough to raise the barrier, and its way in lay within about 30 kJ/mol of that top, ωB97M-V at 25 °C settles it for all methods. Every method's barrier is along the path that is lowest by ωB97M-V, which needn't be its own lowest. Rates are Eyring's, with no tunnelling or recrossing. The continuum is that of pure water at 25 °C at every temperature, which is a rough stand-in for a hot or concentrated bath, and its own entropy is counted in the energy. Bringing molecules together costs a gas's entropy here, so a barrier from the separate reactants probably grows too fast with temperature, by roughly 15 kJ/mol in 100 K, and these rates give no reliable activation energy."}, "known_errors": "These calculations missed their check against measurements, in every method. On 31 measured rates of molecules in water, ωB97M-V's barriers are 13 kJ/mol (17%) off on average, which is over a hundredfold in rate. It orders 49 of 53 clearly different pairs of molecules' rates rightly, but its differences are about as far off as the measured ones are large. Against 19 etch rates of Si, Ge and their compounds, each taken as one site's barrier, it's 27 kJ/mol (30%) off, and orders only 16 of 21 clear pairs rightly, so it doesn't predict selectivities. Its 22 activation energies are 30 kJ/mol (51%) too low on average. No molecule tested an oxidation, fluoride's attack on Si, or any bond of Si or Ge but Si–O, and nothing tested HfO₂, ZrO₂, a low-k film or any III–V compound but AlN. For Si–Si and Si–H bonds, ωB97M-V's barriers are 4 kJ/mol (5%) off on average against five etch rates of silicon, in baths with no oxidant. In our own tests, three new searches in place of the one, with an earlier and less thorough way of following them up, moved 102 barriers by 4 kJ/mol (6%) on average, 13 of them by over 10, and by at most 26. Converging and vibrating the structures again in a triple-zeta basis on every atom moved 21 smaller cases' barriers by 1.2 kJ/mol (1.4%) on average, and by at most 4. The forces leave out the grid's response. Adding it, on a finer grid, moved 34 structures' free energies by 0.3 kJ/mol on average (0.4% of a typical barrier), and by at most 3.", "separate_reactants": {"about": "The zero of every level is the cluster alone at 1 mol/L, and the etchant together with its waters at 13.8 mol/L, which is pure water's 55.3 shared among such clusters, each in the continuum.", "cluster": {"centre": "Si2", "centre's_charge": 0.87, "centre's_neighbours": [{"atoms": "Si2–Si3", "group": "SiH₃, which leaves", "length_ang": 2.346, "bond_order": 0.99, "charge": 0.37}, {"atoms": "Si2–O1", "group": "OH", "length_ang": 1.669, "bond_order": 0.75, "charge": -0.92, "hydrogen_bonds_accepted": 0, "angle_from_the_leaving_atom": 106}, {"atoms": "Si2–H5", "group": "H", "length_ang": 1.489, "bond_order": 0.91, "charge": -0.18, "angle_from_the_leaving_atom": 111}, {"atoms": "Si2–H6", "group": "H", "length_ang": 1.489, "bond_order": 0.9, "charge": -0.18, "angle_from_the_leaving_atom": 111}], "highest_filled_eV": -10.13, "lowest_empty_eV": 0.879}, "etchant_with_its_waters": {"molecules": "4 H₂O", "highest_filled_eV": -11.552}}, "mechanism": "direct: no adduct of the new group was found to lie on the path", "lowest_path_found": [{"point": "the reactants' complex", "molecules": "Si₂H₆O + 4 H₂O", "free_energy_at_25_C_kJ_per_mol": {"ωB97M-V": 14.7, "PBE0-D3(BJ)": 8.5, "r²SCAN-D4": 9.2, "LC-ωPBE-D3(BJ)": 13.5, "CCSD(T)": 16.4, "ωB97M-V in C-PCM": 15.8}, "energy_without_thermal_terms_by_ωB97M-V_kJ_per_mol": -29.3, "centre": "Si2", "centre's_charge": 0.86, "centre's_neighbours": [{"atoms": "Si2–Si3", "group": "SiH₃, which leaves", "length_ang": 2.354, "bond_order": 0.96, "charge": 0.33}, {"atoms": "Si2–O1", "group": "OH", "length_ang": 1.663, "bond_order": 0.75, "charge": -0.91, "hydrogen_bonds_accepted": 1, "angle_from_the_leaving_atom": 112}, {"atoms": "Si2–H9", "group": "H", "length_ang": 1.489, "bond_order": 0.91, "charge": -0.17, "angle_from_the_leaving_atom": 109}, {"atoms": "Si2–H10", "group": "H", "length_ang": 1.484, "bond_order": 0.93, "charge": -0.16, "angle_from_the_leaving_atom": 110}], "imaginary_modes_counted_as_real_per_cm": ["15i"]}, {"point": "saddle 1", "what": "Between the two ends of its descents, Si2–O7 forms, Si2–Si3 breaks and H21 moves from O7 to O6.", "unstable_mode_per_cm": "109i", "that_mode_mostly_changes": ["Si2–Si3"], "free_energy_at_25_C_kJ_per_mol": {"ωB97M-V": 101.8, "PBE0-D3(BJ)": 101.2, "r²SCAN-D4": 98.8, "LC-ωPBE-D3(BJ)": 117.7, "CCSD(T)": 114.3, "ωB97M-V in C-PCM": 110.2}, "energy_without_thermal_terms_by_ωB97M-V_kJ_per_mol": 60.4, "centre": "Si2", "centre's_charge": 1.28, "centre's_neighbours": [{"atoms": "Si2–Si3", "group": "SiH₃, which leaves", "length_ang": 3.166, "bond_order": 0.27, "charge": -0.24}, {"atoms": "Si2–O1", "group": "OH", "length_ang": 1.675, "bond_order": 0.69, "charge": -0.89, "hydrogen_bonds_accepted": 1, "angle_from_the_leaving_atom": 82}, {"atoms": "Si2–O7", "group": "OH", "length_ang": 1.705, "bond_order": 0.65, "charge": -0.86, "hydrogen_bonds_accepted": 1, "angle_from_the_leaving_atom": 177}, {"atoms": "Si2–H9", "group": "H", "length_ang": 1.472, "bond_order": 0.87, "charge": -0.2, "angle_from_the_leaving_atom": 77}, {"atoms": "Si2–H10", "group": "H", "length_ang": 1.474, "bond_order": 0.88, "charge": -0.19, "angle_from_the_leaving_atom": 77}], "other_changing_bonds": [{"atoms": "O6–H21", "length_ang": 1.02, "bond_order": 0.66}], "other_imaginary_modes_counted_as_real_per_cm": ["99i"]}, {"point": "intermediate 1", "what": "an intermediate with the bond broken and a new group on the centre", "molecules": "SiH₄O₂ + SiH₃⁻ + H₃O⁺ + 2 H₂O", "free_energy_at_25_C_kJ_per_mol": {"ωB97M-V": 80.1, "PBE0-D3(BJ)": 76.3, "r²SCAN-D4": 69.1, "LC-ωPBE-D3(BJ)": 95.5, "CCSD(T)": 92.7, "ωB97M-V in C-PCM": 89.2}, "energy_without_thermal_terms_by_ωB97M-V_kJ_per_mol": 38.9, "centre": "Si2", "centre's_charge": 1.37, "centre's_neighbours": [{"atoms": "Si2–Si3", "group": "SiH₃, which leaves", "length_ang": 4.191, "bond_order": 0, "charge": -0.19}, {"atoms": "Si2–O1", "group": "OH", "length_ang": 1.647, "bond_order": 0.76, "charge": -0.9, "hydrogen_bonds_accepted": 1, "angle_from_the_leaving_atom": 42}, {"atoms": "Si2–O4", "group": "OH", "length_ang": 1.667, "bond_order": 0.72, "charge": -0.89, "hydrogen_bonds_accepted": 1, "angle_from_the_leaving_atom": 100}, {"atoms": "Si2–H9", "group": "H", "length_ang": 1.479, "bond_order": 0.89, "charge": -0.19, "angle_from_the_leaving_atom": 77}, {"atoms": "Si2–H10", "group": "H", "length_ang": 1.474, "bond_order": 0.9, "charge": -0.18, "angle_from_the_leaving_atom": 147}]}, {"point": "saddle 2", "what": "Between the two ends of its descents, H14 moves from O5 to O4 and H15 moves from O4 to Si3.", "unstable_mode_per_cm": "362i", "that_mode_mostly_changes": ["Si3–H15", "O4–H15"], "free_energy_at_25_C_kJ_per_mol": {"ωB97M-V": 76.2, "PBE0-D3(BJ)": 70.5, "r²SCAN-D4": 61.4, "LC-ωPBE-D3(BJ)": 89.7, "CCSD(T)": 88.7, "ωB97M-V in C-PCM": 84.3}, "energy_without_thermal_terms_by_ωB97M-V_kJ_per_mol": 43.4, "note": "By ωB97M-V, with the thermal terms, it lies under a neighbouring minimum, and so is no barrier from that side.", "centre": "Si2", "centre's_charge": 1.37, "centre's_neighbours": [{"atoms": "Si2–Si3", "group": "SiH₃, which leaves", "length_ang": 4.149, "bond_order": 0, "charge": -0.12}, {"atoms": "Si2–O1", "group": "OH", "length_ang": 1.67, "bond_order": 0.72, "charge": -0.89, "hydrogen_bonds_accepted": 1, "angle_from_the_leaving_atom": 107}, {"atoms": "Si2–O4", "group": "OH", "length_ang": 1.641, "bond_order": 0.78, "charge": -0.92, "hydrogen_bonds_accepted": 1, "angle_from_the_leaving_atom": 41}, {"atoms": "Si2–H9", "group": "H", "length_ang": 1.476, "bond_order": 0.89, "charge": -0.19, "angle_from_the_leaving_atom": 143}, {"atoms": "Si2–H10", "group": "H", "length_ang": 1.48, "bond_order": 0.88, "charge": -0.2, "angle_from_the_leaving_atom": 74}], "other_changing_bonds": [{"atoms": "Si3–H15", "length_ang": 1.983, "bond_order": 0.39}, {"atoms": "O4–H14", "length_ang": 1.53, "bond_order": 0.19}, {"atoms": "O4–H15", "length_ang": 1.123, "bond_order": 0.51}, {"atoms": "O5–H14", "length_ang": 1.032, "bond_order": 0.64}]}, {"point": "the products' complex", "molecules": "SiH₄O₂ + SiH₄ + 3 H₂O", "free_energy_at_25_C_kJ_per_mol": {"ωB97M-V": -94.7, "PBE0-D3(BJ)": -75.5, "r²SCAN-D4": -88.9, "LC-ωPBE-D3(BJ)": -82.2, "CCSD(T)": -89.9, "ωB97M-V in C-PCM": -93.5}, "energy_without_thermal_terms_by_ωB97M-V_kJ_per_mol": -127.3, "centre": "Si2", "centre's_charge": 1.38, "centre's_neighbours": [{"atoms": "Si2–Si3", "group": "SiH₄, which leaves", "length_ang": 4.371, "bond_order": 0, "charge": 0.57}, {"atoms": "Si2–O1", "group": "OH", "length_ang": 1.643, "bond_order": 0.78, "charge": -0.95, "hydrogen_bonds_accepted": 0}, {"atoms": "Si2–O7", "group": "OH", "length_ang": 1.643, "bond_order": 0.78, "charge": -0.94, "hydrogen_bonds_accepted": 0}, {"atoms": "Si2–H9", "group": "H", "length_ang": 1.477, "bond_order": 0.89, "charge": -0.2}, {"atoms": "Si2–H10", "group": "H", "length_ang": 1.486, "bond_order": 0.86, "charge": -0.23}]}], "barrier": {"at_25_C_kJ_per_mol": {"ωB97M-V": 101.8, "PBE0-D3(BJ)": 101.2, "r²SCAN-D4": 98.8, "LC-ωPBE-D3(BJ)": 117.7, "CCSD(T)": 114.3, "ωB97M-V in C-PCM": 110.2}, "range_over_the_methods_kJ_per_mol": 18.9, "that_range_as_percent_of_ωB97M-V's_barrier": 19, "by_ωB97M-V_it_runs": "from the separate reactants to saddle 1", "its_parts_by_ωB97M-V_kJ_per_mol": {"energy_in_a_vacuum": 147.2, "the_continuum": -86.8, "zero_point_energy": 2.6, "thermal_enthalpy": -0.6, "minus_T_times_entropy": 39.4}, "the_same_rise_by_the_structures'_B3LYP-D4_kJ_per_mol": 113.3}, "rates": [{"celsius": 25, "barrier_by_ωB97M-V_kJ_per_mol": 101.8, "log10_of_the_rate_per_second_in_pure_water": {"ωB97M-V": -5.0, "PBE0-D3(BJ)": -4.9, "r²SCAN-D4": -4.5, "LC-ωPBE-D3(BJ)": -7.8, "CCSD(T)": -7.2, "ωB97M-V in C-PCM": -6.5}}, {"celsius": 80, "barrier_by_ωB97M-V_kJ_per_mol": 109.9, "log10_of_the_rate_per_second_in_pure_water": {"ωB97M-V": -3.4, "PBE0-D3(BJ)": -3.3, "r²SCAN-D4": -3.0, "LC-ωPBE-D3(BJ)": -5.7, "CCSD(T)": -5.2, "ωB97M-V in C-PCM": -4.6}}, {"celsius": 160, "barrier_by_ωB97M-V_kJ_per_mol": 122.0, "log10_of_the_rate_per_second_in_pure_water": {"ωB97M-V": -1.8, "PBE0-D3(BJ)": -1.7, "r²SCAN-D4": -1.4, "LC-ωPBE-D3(BJ)": -3.7, "CCSD(T)": -3.3, "ωB97M-V in C-PCM": -2.8}}], "another_path": {"mechanism": "associative: the centre takes a new group, and the bond breaks afterwards", "points": ["the reactants' complex", {"point": "saddle 3", "what": "Between the two ends of its descents, Si2–O6 forms, H17 moves from O6 to O7 and H18 moves from O7 to O4.", "unstable_mode_per_cm": "346i", "that_mode_mostly_changes": ["O7–H18", "O4–H18"], "free_energy_at_25_C_kJ_per_mol": {"ωB97M-V": 94.1, "PBE0-D3(BJ)": 85.9, "r²SCAN-D4": 78.7, "LC-ωPBE-D3(BJ)": 90.2, "CCSD(T)": 110.5, "ωB97M-V in C-PCM": 100.8}, "energy_without_thermal_terms_by_ωB97M-V_kJ_per_mol": 46.6, "note": "By ωB97M-V, with the thermal terms, it lies under a neighbouring minimum, and so is no barrier from that side.", "centre": "Si2", "centre's_charge": 0.89, "centre's_neighbours": [{"atoms": "Si2–Si3", "group": "SiH₃, which leaves", "length_ang": 2.371, "bond_order": 0.93, "charge": 0.27}, {"atoms": "Si2–O1", "group": "OH", "length_ang": 1.842, "bond_order": 0.48, "charge": -0.92, "hydrogen_bonds_accepted": 1, "angle_from_the_leaving_atom": 92}, {"atoms": "Si2–O6", "group": "OH", "length_ang": 1.871, "bond_order": 0.46, "charge": -0.9, "hydrogen_bonds_accepted": 1, "angle_from_the_leaving_atom": 91}, {"atoms": "Si2–H9", "group": "H", "length_ang": 1.488, "bond_order": 0.88, "charge": -0.2, "angle_from_the_leaving_atom": 125}, {"atoms": "Si2–H10", "group": "H", "length_ang": 1.492, "bond_order": 0.9, "charge": -0.2, "angle_from_the_leaving_atom": 116}], "other_changing_bonds": [{"atoms": "O4–H18", "length_ang": 1.139, "bond_order": 0.49}, {"atoms": "O6–H17", "length_ang": 1.524, "bond_order": 0.2}, {"atoms": "O7–H17", "length_ang": 1.035, "bond_order": 0.64}, {"atoms": "O7–H18", "length_ang": 1.299, "bond_order": 0.35}]}, {"point": "intermediate 2", "what": "an adduct", "molecules": "Si₂H₇O₂⁻ + H₃O⁺ + 2 H₂O", "free_energy_at_25_C_kJ_per_mol": {"ωB97M-V": 95.5, "PBE0-D3(BJ)": 88.1, "r²SCAN-D4": 81.5, "LC-ωPBE-D3(BJ)": 92.4, "CCSD(T)": 111.5, "ωB97M-V in C-PCM": 103.4}, "energy_without_thermal_terms_by_ωB97M-V_kJ_per_mol": 45.3, "centre": "Si2", "centre's_charge": 0.89, "centre's_neighbours": [{"atoms": "Si2–Si3", "group": "SiH₃, which leaves", "length_ang": 2.372, "bond_order": 0.92, "charge": 0.27}, {"atoms": "Si2–O1", "group": "OH", "length_ang": 1.858, "bond_order": 0.47, "charge": -0.91, "hydrogen_bonds_accepted": 1, "angle_from_the_leaving_atom": 91}, {"atoms": "Si2–O6", "group": "OH", "length_ang": 1.851, "bond_order": 0.47, "charge": -0.92, "hydrogen_bonds_accepted": 1, "angle_from_the_leaving_atom": 92}, {"atoms": "Si2–H9", "group": "H", "length_ang": 1.489, "bond_order": 0.88, "charge": -0.2, "angle_from_the_leaving_atom": 125}, {"atoms": "Si2–H10", "group": "H", "length_ang": 1.493, "bond_order": 0.89, "charge": -0.2, "angle_from_the_leaving_atom": 115}]}, {"point": "saddle 4", "what": "Between the two ends of its descents, Si2–Si3 breaks.", "unstable_mode_per_cm": "123i", "that_mode_mostly_changes": ["Si2–Si3"], "free_energy_at_25_C_kJ_per_mol": {"ωB97M-V": 106.5, "PBE0-D3(BJ)": 104.0, "r²SCAN-D4": 101.9, "LC-ωPBE-D3(BJ)": 122.3, "CCSD(T)": 121.1, "ωB97M-V in C-PCM": 116.5}, "energy_without_thermal_terms_by_ωB97M-V_kJ_per_mol": 57.8, "centre": "Si2", "centre's_charge": 1.25, "centre's_neighbours": [{"atoms": "Si2–Si3", "group": "SiH₃, which leaves", "length_ang": 3.046, "bond_order": 0.33, "charge": -0.2}, {"atoms": "Si2–O1", "group": "OH", "length_ang": 1.698, "bond_order": 0.66, "charge": -0.89, "hydrogen_bonds_accepted": 1, "angle_from_the_leaving_atom": 166}, {"atoms": "Si2–O7", "group": "OH", "length_ang": 1.692, "bond_order": 0.66, "charge": -0.87, "hydrogen_bonds_accepted": 1, "angle_from_the_leaving_atom": 83}, {"atoms": "Si2–H9", "group": "H", "length_ang": 1.473, "bond_order": 0.88, "charge": -0.18, "angle_from_the_leaving_atom": 85}, {"atoms": "Si2–H10", "group": "H", "length_ang": 1.474, "bond_order": 0.86, "charge": -0.19, "angle_from_the_leaving_atom": 69}]}, "intermediate 1", "saddle 2", "the products' complex"], "barrier_at_25_C_kJ_per_mol": {"ωB97M-V": 106.5, "PBE0-D3(BJ)": 104.0, "r²SCAN-D4": 101.9, "LC-ωPBE-D3(BJ)": 122.3, "CCSD(T)": 121.1, "ωB97M-V in C-PCM": 116.5}}, "net_reaction": {"about": "That bond's reaction with the neutral reagent, between separate molecules in the continuum with no explicit water, each at 1 mol/L but for water, which is pure. Against eight measured equilibria, ωB97M-V's net reactions are 28 kJ/mol (109%) too favourable for the four in which HF replaces a borate's OH, and 6 (47%) off on average for the rest.", "smiles": "O + O[SiH2][SiH3] >> O[SiH2]O + [SiH4]", "free_energy_at_25_C_kJ_per_mol": {"ωB97M-V": -119.4, "PBE0-D3(BJ)": -98.7, "r²SCAN-D4": -112.8, "LC-ωPBE-D3(BJ)": -105.2, "CCSD(T)": -114.3, "ωB97M-V in C-PCM": -123.4}, "energy_without_thermal_terms_by_ωB97M-V_kJ_per_mol": -106.0}, "other_saddles_or_held_points": {"about": "These are the structures' own B3LYP-D4 energies, with no thermal terms, above the reactants' complex. None is on the paths above.", "list": [{"between": ["the products' complex", "intermediate 2"], "is_a_saddle": true, "energy_kJ_per_mol": 104.9, "changing_bonds_ang": ["Si–Si 3.05"]}]}, "starts_in_the_search": 7967, "series": ["Si–SiH₃, with H or OH on the centre, in which what changes is the number of OH groups on the centre", "MH₂(OH)–M′H₃, in which what changes is the elements M and M′", "SiH₂(OH) bound to a larger piece of Si or SiGe, in which what changes is the group that leaves", "SiH₂(OH) bound to a substituted Si, in which what changes is the group that leaves", "SiH₂(OH) bound to a dopant, in which what changes is the group that leaves", "SiH₂(OH)–SiH₃ with each etchant"], "structures_ang": {"the separate cluster": ["O 1.200 1.192 0.939", "Si -0.329 0.684 0.506", "Si -0.036 -1.177 -0.893", "H 1.281 1.957 1.530", "H -1.120 0.325 1.715", "H -1.060 1.772 -0.199", "H 0.677 -2.265 -0.173", "H -1.366 -1.682 -1.326", "H 0.752 -0.807 -2.098"], "the reactants' complex": ["O 0.423 -1.711 0.650", "Si -0.237 -1.099 2.048", "Si -1.206 1.020 1.718", "O -1.171 -1.726 -1.456", "O -1.063 0.852 -2.291", "O 1.331 1.807 -1.377", "O 2.591 -0.450 -0.486", "H 1.821 1.022 -1.022", "H -1.261 -2.033 2.595", "H 0.881 -1.012 3.021", "H -0.184 2.014 1.293", "H -1.822 1.493 2.988", "H -2.265 0.963 0.676", "H -0.171 -1.758 -0.159", "H -0.852 -2.282 -2.183", "H -1.141 -0.794 -1.803", "H -1.758 1.343 -1.828", "H 1.162 2.365 -0.602", "H -0.211 1.228 -1.948", "H 1.868 -0.942 -0.028", "H 3.265 -0.300 0.193"], "saddle 1": ["O -0.039 1.279 0.991", "Si -0.694 1.110 -0.542", "Si 1.538 3.246 -1.237", "O 0.555 -0.969 2.435", "O 0.307 -3.697 -0.731", "O -1.045 -2.254 0.926", "O -1.863 -0.093 -0.240", "H 0.677 1.945 0.924", "H 0.148 0.414 -1.528", "H -1.477 2.258 -1.031", "H 1.087 3.363 -2.691", "H 1.652 4.741 -0.946", "H 3.017 2.986 -1.510", "H 0.256 -0.883 3.354", "H 0.394 -0.086 2.016", "H 0.762 -3.145 -1.389", "H -0.255 -4.295 -1.252", "H -0.518 -2.822 0.258", "H -0.380 -1.833 1.597", "H -2.694 0.189 0.175", "H -1.428 -1.454 0.422"], "intermediate 1": ["O 0.166 0.548 1.368", "Si -0.479 2.063 1.302", "Si 2.833 0.024 -0.260", "O -1.371 2.292 -0.087", "O 0.460 -2.721 -1.016", "O -2.762 0.013 -0.966", "O -1.212 -1.446 0.464", "H 1.092 0.400 0.859", "H 0.600 3.073 1.353", "H -1.450 2.185 2.404", "H 2.772 -1.255 -1.102", "H 4.195 -0.228 0.365", "H 3.268 0.960 -1.377", "H -0.909 2.608 -0.881", "H -0.662 -0.699 0.893", "H 1.294 -2.207 -1.013", "H -2.396 0.891 -0.709", "H -3.688 0.022 -0.676", "H -1.885 -0.954 -0.138", "H -0.564 -1.978 -0.130", "H 0.699 -3.590 -0.654"], "saddle 2": ["O 0.256 -2.431 1.053", "Si -0.171 -2.393 -0.561", "Si -2.429 1.039 -1.143", "O 0.001 -0.892 -1.202", "O 1.821 0.692 -0.353", "O 0.514 2.847 0.216", "O 2.415 -0.748 1.698", "H -0.423 -2.206 1.709", "H 0.786 -3.307 -1.215", "H -1.576 -2.838 -0.697", "H -2.099 2.418 -0.577", "H -3.625 0.728 -0.264", "H -3.150 1.487 -2.400", "H 1.113 0.059 -0.757", "H -0.901 -0.223 -1.207", "H 1.326 1.549 -0.093", "H 2.120 0.221 0.507", "H -0.416 2.687 -0.042", "H 0.481 3.041 1.167", "H 2.273 -0.330 2.563", "H 1.684 -1.401 1.598"], "the products' complex": ["O -0.989 -0.508 -2.075", "Si 0.581 -0.224 -2.466", "Si -1.120 2.495 0.504", "O -0.017 -1.134 2.173", "O -1.497 -2.098 0.029", "O 2.120 0.149 0.947", "O 1.326 0.885 -1.509", "H -1.179 -1.101 -1.297", "H 0.570 0.352 -3.826", "H 1.336 -1.503 -2.410", "H -1.439 2.764 -0.918", "H -1.262 1.050 0.793", "H -2.063 3.256 1.363", "H -0.551 -0.494 2.671", "H 0.242 -1.807 2.824", "H -0.971 -1.801 0.808", "H -1.215 -3.011 -0.134", "H 2.849 -0.488 0.910", "H 1.624 0.607 -0.600", "H 0.264 2.936 0.802", "H 1.390 -0.325 1.410"], "saddle 3": ["O -0.793 -1.299 1.881", "Si -1.433 -0.695 0.263", "Si 0.331 -1.751 -0.918", "O 1.432 2.036 0.312", "O 1.339 0.242 2.147", "O -1.957 0.223 -1.281", "O -0.130 1.989 -1.556", "H -0.632 -2.253 1.934", "H -1.362 0.663 0.870", "H -2.711 -1.462 0.341", "H 0.770 -3.037 -0.297", "H -0.012 -2.059 -2.340", "H 1.550 -0.890 -0.973", "H 2.332 1.983 -0.052", "H 1.350 1.292 1.023", "H 1.309 0.677 3.013", "H -0.880 1.277 -1.506", "H 0.693 1.964 -0.551", "H -2.109 -0.327 -2.065", "H 0.366 1.807 -2.371", "H 0.545 -0.379 2.125"], "intermediate 2": ["O -0.721 -1.270 1.855", "Si -1.435 -0.698 0.238", "Si 0.348 -1.727 -0.940", "O 1.558 1.924 0.284", "O 1.284 0.351 2.197", "O -2.034 0.178 -1.279", "O -0.187 2.018 -1.522", "H -0.523 -2.217 1.916", "H -1.392 0.659 0.850", "H -2.672 -1.522 0.379", "H 0.697 -3.070 -0.385", "H 0.082 -1.926 -2.398", "H 1.604 -0.924 -0.862", "H 2.395 1.675 -0.144", "H 1.390 1.237 1.087", "H 1.122 0.856 3.009", "H -0.916 1.313 -1.507", "H 0.805 1.911 -0.459", "H -2.169 -0.385 -2.057", "H 0.247 1.934 -2.385", "H 0.518 -0.316 2.122"], "saddle 4": ["O 0.194 2.602 0.145", "Si 0.240 1.357 -1.008", "Si 0.686 -1.232 -2.551", "O 0.274 -2.293 1.158", "O -0.140 1.600 2.700", "O -1.363 -0.386 1.656", "O -1.295 0.701 -0.731", "H -0.467 3.301 0.018", "H 0.387 2.022 -2.314", "H 1.405 0.626 -0.477", "H 2.127 -1.006 -2.993", "H 0.994 -2.281 -1.473", "H 0.275 -2.210 -3.646", "H -0.101 -3.179 1.288", "H 0.506 -2.251 0.207", "H 0.064 2.060 1.847", "H 0.722 1.400 3.100", "H -0.719 -1.176 1.509", "H -0.863 0.340 2.195", "H -1.452 -0.023 -1.366", "H -1.474 0.025 0.737"]}, "run_times": ["search by a learned potential (OrbMol-v2) plus a model of solvation, 2 runs (12 to 21 atoms): 287 to 1,466 s each on 16 vCPUs (AMD EPYC).", "convergence of saddles, with the descents to their ends, by B3LYP-D4 in C-PCM water, in PySCF, 7 runs (21 atoms): 378 to 835 s each on 8 vCPUs (AMD EPYC, Intel Xeon).", "relaxation of the lowest candidates by B3LYP-D4 in C-PCM water, in PySCF, 4 runs (21 atoms): 241 to 368 s each on 8 vCPUs (AMD EPYC, Intel Xeon).", "vibrations by B3LYP-D4 in C-PCM water, in PySCF, 8 runs (21 atoms): 260 to 350 s each on 16 vCPUs (AMD EPYC, Intel Xeon).", "search by a learned potential (OrbMol-v2) plus a model of solvation, 4 runs (3 to 9 atoms): 10 to 135 s each on 4 vCPUs (AMD EPYC).", "relaxation of the lowest candidates by B3LYP-D4 in C-PCM water, in PySCF, 5 runs (3 to 12 atoms): 15 to 133 s each on 4 vCPUs (AMD EPYC).", "vibrations by B3LYP-D4 in C-PCM water, in PySCF, 5 runs (3 to 12 atoms): 7 to 235 s each on 4 vCPUs (AMD EPYC, Intel Xeon).", "def2-TZVPD single points in PySCF, in four functionals in SMD water, and in ωB97M-V also in C-PCM and a vacuum, 13 runs (3 to 21 atoms): 18 to 340 s each on 4 vCPUs (AMD EPYC, Intel Xeon)."]}